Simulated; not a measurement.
{"material": "monolayer MoTe₂ on Td-WTe₂", "family": "contacts to monolayer semiconductors", "design": {"channel": "MoTe2", "contact": "Td-WTe2", "face": null}, "system": "monolayer MoTe₂ on Td-WTe₂", "channel": "MoTe₂", "contact": "Td-WTe₂", "contact_structure": "Td, of 1T′ sheets", "contact_face": "(001)", "method": "One unstrained sheet on a slab of the contact, relaxed in r²SCAN+rVV10 by our DFT code, with 0.1 eV of Gaussian smearing, from a structure that the learned potential PET-MAD had chosen and relaxed. The free sheet's HSE06 band edges, with spin–orbit shifts from r²SCAN in VASP, are placed by the electrostatic potential at the sheet's innermost atoms. The values are the cells' weighted mean.", "check_against_measurements": {"summary": "Against published spectra of 18 monolayers on clean conductors (such as those of Bruix et al.), hole barriers were 0.20 eV off (root mean square, and 0.64 at worst), and the change from one channel to another 0.13 eV off, while three monolayer transistors' electron barriers (Xing et al. and Liu et al.) were 0.16 to 0.63 eV under the calculated ones. The change from one contact to another is much less sure: in those spectra it was 0.23 eV off, no better than predicting no change (0.20), and in devices, mostly of thicker flakes that were calculated as one sheet, it was 0.34 eV off against 0.42, a gain that rests on one laboratory's series, with only 5 of 14 large calculated changes measured at half their size or more. One more measured contact gave no result, as its relaxation didn't settle. A later comparison, with one spectrum each of MoSSe, WSSe, PtTe₂, phosphorene, arsenene and PbI₂ (such as that of Sakano et al.), was worse: their hole barriers were 0.38 eV off (0.73 for phosphorene), and a change of channel 0.41 eV, against 0.73 for predicting none. Beyond those, only the dichalcogenides of Mo and W, PtSe₂, InSe and GaSe were compared. The other properties, the metallic compounds and most of the other contacts weren't.", "properties": {"electron barrier": {"bar": "missed, with an error of 0.23 eV in a change of contact in spectra, against 0.20 for predicting no change, though it met the bar in devices and, over all the spectra, for a change of channel", "least_change_taken_as_resolved": "0.45 eV"}, "hole barrier": {"bar": "missed, with an error of 0.23 eV in a change of contact in spectra, against 0.20 for predicting no change, though it met the bar in devices and, over all the spectra, for a change of channel", "least_change_taken_as_resolved": "0.45 eV"}}, "failed": {"a barrier's change between two contacts, against spectra": "an error in a change of 0.23 eV, against a bar of 0.40 and 0.20 for predicting no change, though it beat that against devices"}}, "limits": "This is an ideal, clean and static contact to an undoped sheet, unlike a metal that is evaporated straight onto one. The free sheet's edges are moved rigidly, which leaves out the contact's screening of the gap and the mixing of their states. Barriers read from transistors can be far lower. Only pure Fe, Co and Ni have spin, and no charge density wave is looked for, though a contact's free top layer can relax into one. The sheet can shift one thin slab's work function by up to about 0.3 eV.", "definitions": "The electron barrier is the sheet's conduction edge less the Fermi level, and the hole barrier the Fermi level less its valence edge. The spacing is between the two facing planes of atoms. The work of separation parts the two without letting either relax.", "free_sheet": {"structure": "2H", "lattice_A": [3.539, 3.539], "ionisation_energy_eV": 5.079, "electron_affinity_eV": 3.703}, "values": {"electron_barrier_eV": 1.009, "hole_barrier_eV": 0.367, "work_function_of_slab_underside_eV": 4.7, "vacuum_level_change_on_adding_sheet_eV": 0.019, "rigid_work_of_separation_J_per_m2": 0.298, "spacing_between_outer_planes_A": 3.489}, "cells": [{"contact_thickness": "2 layers", "contact_strains": [0.0115, -0.0236], "area_A2": 21.69, "weight": 1, "values": {"electron_barrier_eV": 1.009, "hole_barrier_eV": 0.367, "work_function_of_slab_underside_eV": 4.7, "vacuum_level_change_on_adding_sheet_eV": 0.019, "rigid_work_of_separation_J_per_m2": 0.298, "spacing_between_outer_planes_A": 3.489}, "largest_force_eV_per_A": 0.009, "structure_from_learned_potential": {"cell_A": [[3.539, 0.0, 0.0], [-0.0, 6.129, 0.0], [0.0, 0.0, 32.795]], "symbols": ["Mo", "Te", "Te", "Mo", "Te", "Te", "Te", "Te", "W", "W", "Te", "Te", "Te", "Te", "W", "W", "Te", "Te"], "positions_A": [[1.741, 5.375, 23.999], [1.743, 7.415, 25.794], [1.744, 7.421, 22.204], [3.512, 8.44, 24.002], [3.512, 10.482, 25.793], [3.512, 10.479, 22.199], [-0.026, 0.262, 18.672], [1.74, 3.353, 18.079], [1.743, 5.808, 16.693], [-0.021, 1.851, 16.475], [-0.023, 4.303, 15.104], [1.749, 1.266, 14.49], [1.769, 4.239, 11.194], [0.0, 1.14, 10.582], [0.0, 4.842, 9.205], [1.769, 2.664, 8.986], [1.769, 0.237, 7.602], [0.0, 3.262, 7.0]]}, "structure_after_dft": {"cell_A": [[3.539, 0.0, 0.0], [-0.0, 6.129, 0.0], [0.0, 0.0, 32.795]], "symbols": ["Mo", "Te", "Te", "Mo", "Te", "Te", "Te", "Te", "W", "W", "Te", "Te", "Te", "Te", "W", "W", "Te", "Te"], "positions_A": [[1.746, 5.327, 23.843], [1.747, 7.369, 25.643], [1.747, 7.377, 22.058], [3.516, 8.395, 23.852], [3.516, 10.439, 25.641], [3.516, 10.43, 22.046], [-0.006, 0.283, 18.563], [1.763, 3.388, 17.971], [1.763, 5.831, 16.594], [-0.006, 1.883, 16.376], [-0.006, 4.329, 15.026], [1.764, 1.298, 14.402], [1.769, 4.239, 11.425], [0.0, 1.14, 10.796], [0.0, 4.842, 9.451], [1.769, 2.664, 9.228], [1.769, 0.237, 7.86], [0.0, 3.262, 7.257]]}}], "run_times": ["starting structure from the learned potential PET-MAD (18 atoms): 22 s on 16 vCPUs (AMD EPYC).", "r²SCAN+rVV10 relaxation in our DFT code (18 atoms): 151 s on 16 vCPUs (Intel Xeon).", "r²SCAN+rVV10 single point in our DFT code (18 atoms): 93 s on 16 vCPUs (AMD EPYC).", "r²SCAN+rVV10 single points on the whole and its two parts in our DFT code (18 atoms): 65 s on 16 vCPUs (Intel Xeon)."]}